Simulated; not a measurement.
{"material": "amorphous In₅₁Zn₂₂Sn₁₈Hf₉ oxide", "family": "amorphous oxide semiconductors", "design": {"base": "In", "second": "Sn", "second_percent": 18, "third": "Hf", "third_percent": 9, "fourth": "Zn", "fourth_percent": 22}, "nominal_atomic_percent": {"Hf": 3.56, "In": 20.2, "O": 60.4, "Sn": 7.13, "Zn": 8.71}, "method": "The learned potential PET-MAD-S 1.6 cooled 6 melts of about 99 atoms (starting temperature 3000 to 3800 K) at 66 to 220 K/ps, with its pressure corrected to DFT's, to 45% of their starting temperature, and then to 300 K in a few ps. r²SCAN+rVV10 then relaxed each glass's atoms and volume at 0 K. Springs kept the hot anions from pairing. So fast a quench leaves more disorder than a real glass has, and the composition may really crystallise or unmix. VASP then calculated the cells in r²SCAN+rVV10 at one k-point, without spin. A cell counts as relaxed if no force is over 0.15 eV/Å. A learned potential proposes how the ions follow a strain or a field, and directions in which it slides are pinned. That can leave one cell's modulus a fifth too high. The moduli are Voigt's averages, an upper bound. Neighbours are counted within 1.32 times the cation's usual distance to its three nearest anions, and their means are over the cations. The mean bond length averages each kind of bond's median. The formation energy is from the elements' crystals and molecules, whose runs had their own cutoff and k-meshes, with no correction. The electrons' responses are plain r²SCAN's. ε∞ is from our DFT code, by perturbation theory on a 3×3×3 mesh, with the cells as VASP had relaxed them. The ions' part of κ is VASP's, with Born charges from a finite field at one k-point. The spectrum is VASP's, of independent electrons on a 3×3×3 mesh, with the empty bands raised by HSE06's shift. Tauc's line is fitted where α is 30,000 to 200,000 per cm, and no gap is given where it ends well below the cells' lowest transitions. The index is at 633 nm, from our DFT code's ε∞, with that spectrum's dispersion.", "check_against_measurements": {"summary": "Against measurements on dense films and bulk glasses of oxides and oxynitrides, this method's mean error, and its root-mean-square error in a change, were: density 1% low and 5% (45 cases); Young's modulus 18% low and 21% (29 cases); index 1% high and 3% (34 cases); dielectric constant κ 3% low and 37% (76 cases); Tauc gap 13% low and 23% (31 cases, and 1 with no value). Over amorphous materials of all sorts, they were 1% high and 2% for 50 bond lengths, and 1% high and 13% for 53 coordination numbers. No formation energy or thermal conductivity was compared. Those cases had ε∞ from VASP's finite field at one k-point, so the index and κ with our DFT code's ε∞ haven't been compared with measurements.", "properties": {"density": {"bar": "met", "least_change_taken_as_resolved": "12%"}, "Young's modulus": {"bar": "missed, with an error in a change of 21% (23% among films), against a bar of 11% and 64% for predicting no change", "least_change_taken_as_resolved": "26%"}, "refractive index": {"bar": "missed, with an error in a change of 4.1% among films, against a bar of 3.5% and 19% for predicting no change", "least_change_taken_as_resolved": "7%"}, "dielectric constant κ": {"bar": "missed, with an error in a change of 37% (45% among films), against a bar of 15% and 90% for predicting no change", "least_change_taken_as_resolved": "57%"}, "mean bond length": {"bar": "missed, with an error in a change of 2.7% among films, against a bar of 2% and 22% for predicting no change", "least_change_taken_as_resolved": "4%"}, "mean coordination number": {"bar": "missed, with an error in a change of 13% (15% among films), against a bar of 10% and 69% for predicting no change", "least_change_taken_as_resolved": "17%"}}}, "density_g_per_cm3": {"mean": 6.896, "standard_error": 0.047, "cells": 6}, "youngs_modulus_gpa": {"mean": 107.615, "standard_error": 6.272, "cells": 5}, "refractive_index": {"mean": 2.137, "standard_error": 0.01, "cells": 4}, "static_dielectric_constant": {"mean": 16.937, "standard_error": 1.206, "cells": 4}, "mean_coordination": {"mean": 5.455, "standard_error": 0.047, "cells": 6}, "mean_bond_length_angstrom": {"mean": 2.106, "standard_error": 0.004, "cells": 6}, "formation_energy_ev_per_atom": {"mean": -1.944, "standard_error": 0.013, "cells": 6}, "reuss_lower_bound_on_youngs_modulus_gpa": 91.563, "neighbours": {"Hf": {"O": {"number": 6.095, "median_distance_angstrom": 2.084}}, "In": {"O": {"number": 5.667, "median_distance_angstrom": 2.158}}, "O": {"Hf": {"number": 0.358, "median_distance_angstrom": 2.084}, "In": {"number": 1.899, "median_distance_angstrom": 2.158}, "Sn": {"number": 0.696, "median_distance_angstrom": 2.072}, "Zn": {"number": 0.628, "median_distance_angstrom": 1.999}}, "Sn": {"O": {"number": 5.929, "median_distance_angstrom": 2.072}}, "Zn": {"O": {"number": 4.327, "median_distance_angstrom": 1.999}}}, "notes_on_the_results": {"remarks": ["1 of the 6 melts showed Bragg peaks at first, and ended amorphous only when cooled again, faster.", "Cell 4 gave no elastic constants. They came out unstable, which this method's noise can cause.", "HSE06's highest filled and lowest empty levels at Γ, which may be a defect's, lie 2.51, 2.45, 2.50, 2.45 eV apart in the cells. It puts the six levels on each side of the gap 1.14 eV further apart, on average, than r²SCAN does.", "No Tauc gap is given, since the fitted line ends below the cells' lowest transitions.", "The cells' own indices are 2.121, 2.118, 2.148, 2.160, and those cells' mean density is 6.859 g/cm³."]}, "run_times": ["r²SCAN response to a field in our DFT code, 4 runs (98 to 101 atoms): 32 to 39 s each on one H100."]}